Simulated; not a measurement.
{"formula": "CaPd2Ga", "space_group": "P6_3/mmc", "property": "orbital make-up of the electronic states", "method": {"name": "r²SCAN, with Löwdin's projections of the states", "program": "our DFT code", "known_error": "In our tests on 61 crystals, our DFT code and VASP agreed within 0.05 eV on a centre and 1 point on a share nine times in ten, but another choice of orbitals often changes a share by 10 to 60% of itself, and typically moves a centre by 0.1 eV, or by 0.3 for an early metal's d and 0.7 for a metal's p."}, "notes": ["Our DFT code projects the states on free atoms' orbitals, made orthogonal by Löwdin's method, and our own script averages over energy, so counts and shares are approximate.", "A shell's centre is the mean energy of the middle 80% of its filled states, over all its element's atoms, and its marks are the means around their 10% and 90% points. Its count includes its share of the bonds, so a formally empty shell has one too.", "Energies are from the Fermi level, and states are counted down to −12 eV, or −17 for Ga 4s and Ga 4p. A shell may have gaps between its marks, so its centre is a mean and needn't be a level. Weight in a distant band can pull a mark far out, and the centre too.", "Densities of states are of both spins, and are converged to about 5%, except beside narrow peaks and in dips. Those at the Fermi level are averaged over about 0.1 eV, so beside a steep edge they take in its tail.", "The rest of the states lies in shells that aren't named, such as most elements' outer s, or in no orbital, as between the atoms. Most metals' empty p shells aren't projected on, so their neighbours' counts and shares take in part of that weight.", "The empty d shell of Ca is projected on for the shares, and not for the counts.", "The d shell of Ca is wide enough to take in part of the neighbours' states, so its weight at the Fermi level can be too high."], "values": {"filled_shells": {"Pd 4d": {"electrons_per_atom": 9.5, "centre_eV": -3.17, "lower_mark_eV": -4.5, "upper_mark_eV": -2.0}, "Ga 4s": {"electrons_per_atom": 1.4, "centre_eV": -6.6, "lower_mark_eV": -8.1, "upper_mark_eV": -1.5}, "Ga 4p": {"electrons_per_atom": 2.3, "centre_eV": -3.02, "lower_mark_eV": -4.9, "upper_mark_eV": -0.4}}, "states_at_the_fermi_level_per_eV_per_atom": 0.39, "mean_states_per_eV_per_atom_in_ranges_from_the_fermi_level": {"−1.5 to 0 eV": 0.35, "−0.3 to 0 eV": 0.36, "0 to 0.3 eV": 0.43, "0 to 1.5 eV": 0.43}, "shares_at_the_fermi_level_percent": {"Ga 4p": 35, "Pd 4d": 21, "Ca 3d": 17, "Ga 4s": 4, "the rest": 23}, "states_at_the_fermi_level_per_eV_per_atom_of_its_element": {"Ca 3d": 0.26, "Pd 4d": 0.16, "Ga 4s": 0.066, "Ga 4p": 0.55}}, "structure": {"cell": {"a": 4.341, "c": 9.464}, "sites": [["Ca", "2c", "1/3", "2/3", 0.25], ["Pd", "4f", "1/3", "2/3", 0.567], ["Ga", "2a", 0, 0, 0]], "relaxed_in": "r²SCAN", "starting_structure": "a calculated one from the Alexandria database"}, "ground_state": {"method": "r²SCAN", "program": "our DFT code", "energy_above_hull_meV_per_atom": 53, "magnetic_order": "none"}, "notes_on_the_results": {"notes": ["Within 1.5 eV of the Fermi level the density of states, per eV and atom and averaged over about 0.1 eV, is highest (0.54) at +0.55 eV. Within 1.5 eV of the Fermi level it is lowest (0.28) at +1.25 eV."]}, "run_times": {"this_property": ["Our DFT code, r²SCAN single point with density of states, 2 runs (8 atoms, 400 k-points, 2,268-point k-mesh for the density of states): 36 to 37 s each on 4 vCPUs (AMD EPYC).", "Of these, the runs added for the analysis of the shells (methods run: r²SCAN) used 2.4 vCPU-minutes.", "Of these, the runs added for the analysis of the Fermi level (methods run: r²SCAN) used 2.5 vCPU-minutes.", "A calculation may also rest on runs that weren't added for it."]}}